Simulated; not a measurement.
{"formula": "Mg2TeSe", "space_group": "Cm", "property": "point defect", "of": {"defect": "Se on Te's site", "site": ["Te", "2a", 0.6741, 0, 0.5307]}, "method": {"name": "HSE06 supercell at one k-point, with the atoms held where r²SCAN+rVV10 left them after a search in PBEsol, and corrected for its size", "program": "VASP 6.6.1, with our DFT code for the band gap and the permittivities, and pydefect 0.10.1 for the correction"}, "notes": ["Charges from +2 to −2 were calculated, in a supercell of 48 atoms whose images lie 11.5 Å apart. There, at one mean-value k-point, away from Γ, VASP relaxed 18 defect structures with PBEsol, and then, with r²SCAN+rVV10, the best at each charge that the defect held. A relaxation stops, often at its first step in the second functional, once it is predicted to gain under 4 meV more in the first or 8 meV in the second, and that gain is counted. One that runs out of steps may have up to 50 meV left. The size correction (after Kumagai and Oba) uses a static permittivity of 7.0 to 7.1 by axis. Of two sites it is on the one that is lowest at a charge of 0, by 0.00 eV in PBEsol. Its other charges were started only there, and on another site its levels may differ.", "An electron that might trap itself beside it wasn't sought. Only the nearest neighbours are listed, so longer bonds may be left out.", "The remaining notes are on the crystal's structure and ground state.", "The gap in r²SCAN+rVV10 is typically 20 to 30% too narrow, by our tests.", "With spin–orbit coupling a gap in r²SCAN+rVV10 is usually too narrow, so it needn't be nearer the real one than the gap without."], "caution": "Some of these results are doubtful; see the notes after them.", "structure": {"cell": {"a": 14.476, "b": 4.377, "c": 7.567, "beta": 100.3}, "sites": [["Mg", "2a", 0, 0, 0], ["Mg", "2a", 0.2345, 0, 0.7426], ["Mg", "2a", 0.4795, 0, 0.4596], ["Mg", "2a", 0.7451, 0, 0.2121], ["Te", "2a", 0.4294, 0, 0.7971], ["Te", "2a", 0.6741, 0, 0.5307], ["Se", "2a", 0.1814, 0, 0.0488], ["Se", "2a", 0.9257, 0, 0.2862]], "relaxed_in": "r²SCAN+rVV10", "starting_structure": "a calculated one from the Alexandria database"}, "values": {"host_band_gap_eV": 3.01, "stable_charges": [0], "transition_levels": []}, "ground_state": {"method": "r²SCAN+rVV10", "program": "our DFT code", "energy_above_hull_meV_per_atom": 26, "magnetic_order": "none"}, "notes_on_the_results": {"notes": ["VASP then ran HSE06 on one of the defect's structures and on the perfect cell, with the atoms held. Those are the states that were stable in r²SCAN or might become so, and the hybrid hasn't tested any other charge. The valence-band top is the perfect cell's highest level, moved by r²SCAN's step from its k-point to the true top, and the gap of 3.0 eV is HSE06's by our DFT code. These values leave out spin–orbit coupling, which narrows the ground state's gap by 0.10 eV.", "The defect is neutral at every Fermi level, with no level found in the gap. No positive state was found to be stable in the gap. No negative state was found to be stable in the gap.", "Counting from the valence-band top, the study from r²SCAN+rVV10's energies, in the same gap, has no level in the gap.", "At a charge of 0, it has 4 Mg at 2.60 Å, where Te had 4 Mg at 2.77 Å.", "HSE06 often makes so wide a gap too narrow, by a few tenths of an eV or, in the widest, by over 2 eV, so levels may lie further from one edge or both than is given, and one just inside the true gap may be missed.", "Another form of this crystal is 3 meV per atom lower, so this one may be unstable to a distortion that this supercell can't hold."], "on_the_method": {"known_error": "This sort of defect wasn't checked systematically, but donors' levels deeper than 0.1 eV were 0.3 eV from measured ones on average, and anion vacancies' 0.5 eV."}}, "run_times": {"this_property": ["Our DFT code, r²SCAN single point, 2 runs (8 atoms): 9 s (48 k-points) and 21 s (160 k-points) on 4 vCPUs (AMD EPYC).", "Our DFT code, r²SCAN single point with band energies, 3 runs (8 atoms, 48 k-points): from 12 s (bands at 16 k-points) to 26 s (bands at 97 k-points) on 4 vCPUs (AMD EPYC), summing to 50 s.", "Our DFT code, HSE06 single point with band energies (8 atoms, 48 k-points, bands at 1 k-point): 46 s on 16 vCPUs (AMD EPYC).", "Our DFT code, r²SCAN single point with band energies (8 atoms, 80 k-points, bands at 4 k-points): 24 s on 4 vCPUs (Intel Xeon).", "Our DFT code, r²SCAN DFPT Γ-point phonons, permittivity and Born charges with their ground state (8 atoms, 72 k-points, further k-points of its own for the field's response): 55 s on 16 vCPUs (Intel Xeon).", "pydefect, finite-size charge corrections, 21 runs: 1 to 3 s each on 4 vCPUs (AMD EPYC), summing to 38 s.", "Its runs, timed or not, include those on the perfect crystal, and the semilocal search for the defect's structures."]}}